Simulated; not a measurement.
{"formula": "EuScO3", "space_group": "Pnma", "property": "electric field gradients and quadrupole couplings", "method": {"name": "r²SCAN", "program": "dft", "known_error": "In our tests on 74 crystals, none a known magnet or with a U, 83 quadrupole couplings lay typically 10% from the measured ones, but small ones can be far off, and in four salts with nearly degenerate d orbitals Fe's Mössbauer splittings were mostly 1.6 to 3 times too large."}, "notes": ["The gradients are for atoms at rest. Vzz is the tensor's principal value of largest size. A coupling is the size of eQVzz/h, for the isotope's tabulated quadrupole moment Q (Stone, IAEA, INDC(NDS)-0833, 2021). A site's number counts its element's sites in the structure's order.", "Spin–orbit coupling is left out, which can move the gradients at and beside Eu. In our tests it moved some heavy elements' by next to nothing, and Bi's in Bi₂Se₃ by over half.", "The gradients are those of the magnetic state, whose order, uneven filling of the orbitals or slight distortion can give a site a gradient or an asymmetry that the structure's symmetry forbids. Where it makes a site's atoms differ, the largest is given. An NQR line leaves out the hyperfine field of that order, which would split it.", "The remaining notes are on the crystal's structure and ground state.", "r²SCAN puts Eu's filled 4f levels too high, which narrows the gap of a compound of divalent Eu or closes it, and its volume can be 5% too small. It also binds trivalent Eu too weakly, by about 0.6 eV for each Eu atom beyond its usual error, in our test against measurement.", "Beside the open 4f shell of trivalent Ce, Eu or Yb, the gap in r²SCAN usually opens at the 4f levels, and was 4 to 8 times too narrow in our tests on five oxides.", "r²SCAN can choose the wrong magnetic order, or give one to a crystal that really has none."], "caution": "The crystal's structure or ground state is in some doubt; see the notes after the results.", "values": {"sites": {"Eu": {"Vzz_1e21_V_per_m2": null}, "Sc": {"Vzz_1e21_V_per_m2": 1.17, "asymmetry": 0.12, "Vzz_axis": "at 68° to its shortest bond (to O)", "isotope": "45Sc", "quadrupole_coupling_size_MHz": 6.23, "highest_NQR_line_MHz": 1.33}, "O1": {"Vzz_1e21_V_per_m2": 1.41, "asymmetry": 0.6, "isotope": "17O", "quadrupole_coupling_size_MHz": 0.873, "highest_NQR_line_MHz": 0.247}, "O2": {"Vzz_1e21_V_per_m2": 2.48, "asymmetry": 0.37, "isotope": "17O", "quadrupole_coupling_size_MHz": 1.53, "highest_NQR_line_MHz": 0.449}}}, "structure": {"cell": {"a": 5.744, "b": 7.932, "c": 5.545}, "sites": [["Eu", "4c", 0.0522, 0.25, 0.4929], ["Sc", "4a", 0, 0, 0], ["O", "4c", 0.4548, 0.25, 0.611], ["O", "8d", 0.1881, 0.555, 0.6868]], "relaxed_in": "r²SCAN", "starting_structure": "a calculated one from the Materials Project"}, "ground_state": {"method": "r²SCAN", "program": "dft", "energy_above_hull_meV_per_atom": 5, "magnetic_order": "ferromagnetic"}, "notes_on_the_results": {"notes": ["In 10²¹ V/m², Vzz comes out as −17.5 (asymmetry 0.06) at Eu. That isn't given as a value, since the f shell isn't half full, and this calculation can't be relied on for which of its orbitals are filled.", "Among the atoms of Sc, Vzz lies along 4 different directions.", "The remaining notes are on the crystal's structure and ground state.", "Its Eu has a moment of about 6 μB, which marks it as trivalent, or nearly so. The real trivalent ion has no moment in its ground state, since its orbital moment, which is left out here, cancels its spin. r²SCAN also puts its one empty majority-spin 4f level at or just above the Fermi level, which closes any real gap or makes it far too narrow."]}, "run_times": {"this_property": ["r²SCAN single point with electric field gradients (20 atoms, 160 k-points, spin-polarised): 45 s on 16 vCPUs (AMD EPYC)."]}}